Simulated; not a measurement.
{"formula": "Ba5SrTe6", "space_group": "C2/m", "property": "effective masses", "method": {"name": "r²SCAN+rVV10 without spin–orbit coupling or phonons, as the bare bands' conductivity masses, averaged over each edge's carriers at 300 K", "program": "The DFT code and BoltzTraP2 26.3.1", "known_error": "In our tests against HSE06 with spin–orbit coupling, r²SCAN's mean masses were 8% off for the electrons of 12 semiconductors and 13% off for the holes of nine, which were mostly too light."}, "notes": ["A carrier's mass is the harmonic mean over directions.", "The distance to the next band is the least at one k-point, among the states within 0.1 eV of the edge.", "Spin–orbit coupling on its heavy atoms can change the masses markedly.", "Coordinates of k are in the reciprocal axes of the conventional cell.", "The remaining notes are on the crystal's structure and ground state.", "The gap in r²SCAN+rVV10 is typically 20 to 30% too narrow, by our tests.", "With spin–orbit coupling a gap in r²SCAN+rVV10 is usually too narrow, so it needn't be nearer the real one than the gap without."], "structure": {"cell": {"a": 8.526, "b": 14.764, "c": 8.524, "beta": 109.49}, "sites": [["Ba", "2a", 0, 0, 0], ["Ba", "4g", 0, 0.3319, 0], ["Ba", "4h", 0, 0.1662, 0.5], ["Sr", "2d", 0, 0.5, 0.5], ["Te", "4i", 0.2563, 0, 0.7464], ["Te", "8j", 0.2447, 0.337, 0.7453]], "relaxed_in": "r²SCAN+rVV10", "starting_structure": "a calculated one from the Alexandria database"}, "values": {"electron_mass_mₑ": 0.38, "electron_density_of_states_mass_mₑ": 0.95, "effective_density_of_conduction_states_at_300_K_per_cm3": 2.3e+19, "conduction_bottom_at": "zone-boundary point k = (0.5, 0.5, −0.5)", "distance_to_the_next_conduction_band_eV": 0.35, "hole_mass_mₑ": 0.66, "hole_masses_by_direction_mₑ": {"along b": 0.65, "at 12° from [101]": 0.66, "at 12° from [10−1]": 0.67}, "hole_density_of_states_mass_mₑ": 1.5, "effective_density_of_valence_states_at_300_K_per_cm3": 4.6e+19, "valence_top_at": "Γ", "distance_to_the_next_valence_band_eV": 0.0}, "ground_state": {"method": "r²SCAN+rVV10", "program": "dft", "energy_above_hull_meV_per_atom": 6, "magnetic_order": "none"}, "notes_on_the_results": {"notes": ["Three bands meet at the valence top."]}, "run_times": {"this_property": ["r²SCAN+rVV10 single point with band energies, 6 runs (12 atoms, 3×3×3 k-mesh): from 13 s (bands at 39 k-points) to 42 s (bands at 263 k-points) on 16 vCPUs (AMD EPYC), summing to 2.7 min.", "BoltzTraP2, band interpolation and Boltzmann transport (12 atoms, 8 bands, 794 irreducible k-points): 32 s on 4 vCPUs (Intel Xeon).", "Together these used 46 vCPU-minutes."]}}